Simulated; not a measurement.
{"formula": "CoGe", "space_group": "Pnma", "property": "surface energy and band edges", "of": {"face": "(1 0 1)", "termination": "Ge, with Ge at 0.54 Å and 2 Co at 0.70 Å beneath it as cut"}, "method": {"name": "r²SCAN on a slab", "program": "dft", "known_error": "Magnets with a gap are untested, and on ten faces of other crystals ionisation energies were on average 0.8 eV too low in r²SCAN and 0.4 eV off in HSE06, and up to 1.7 and 1.1 too low."}, "notes": ["The slab was started in the crystal's magnetic order, and no other was tried at the face.", "The band edges given are the crystal's own.", "Broken Ge–Ge bonds may be left dangling, and a face that rebonds can have a far lower energy and other band edges.", "The surface stress is rough: in our test on one face of a metal, it went from 0.8 to 1.9 N/m with the mesh and the thickness.", "The moments are sizes, for each element's outermost atoms, however deep those lie. Each is within a sphere whose radius is about 0.4 of its atom's shortest bond, so a change in that bond at the face changes the value by that alone.", "The cut breaks 23.4 Co–Ge (2.38 to 2.48 Å), 15.6 Ge–Ge (2.76 Å) and 7.8 Co–Co (2.81 Å) bonds per nm², for the two new faces together.", "The slab's atoms weren't shaken in DFT, so any distortion that orders the orbitals at the face may have been missed. In our tests with a U on six faces whose ions have a choice of orbitals, shaking lowered two surface energies, by 12 and 23%.", "The slab is bare and stoichiometric. A learned potential (PET-OMat) chose its cut and starting positions, from which r²SCAN relaxed it, with its middle held. A reconstruction may have been missed.", "The remaining notes are on the crystal's structure and ground state.", "r²SCAN can choose the wrong magnetic order, or give one to a crystal that really has none."], "caution": "Some of these results are doubtful; see the notes after them.", "structure": {"cell": {"a": 5.472, "b": 3.121, "c": 6.115}, "sites": [["Co", "4c", 0.0026, 0.25, 0.1984], ["Ge", "4c", 0.1947, 0.25, 0.5659]], "relaxed_in": "r²SCAN", "starting_structure": "a calculated one from the Alexandria database", "slab": {"atoms": 40, "thickness_A": 20.4, "surface_cell": {"a": 3.12, "b": 8.21, "gamma": 90.0}}}, "values": {"surface_energy_J_per_m2": 1.84, "ionisation_energy_eV": 4.94, "electron_affinity_eV": 4.76, "work_function_eV": 5.0, "gap_at_face_eV": 0.0, "tensile_surface_stress_averaged_over_directions_N_per_m": 2.5, "outer_atoms_move_out_from_slab_middle_A": {"Ge": -0.01}, "moment_within_spheres_of_topmost_atoms_μB": {"Co": 1.14}, "their_moment_within_spheres_in_the_crystal_μB": {"Co": 1.02}}, "ground_state": {"method": "r²SCAN", "program": "dft", "energy_above_hull_meV_per_atom": 0, "magnetic_order": "antiferromagnetic"}, "notes_on_the_results": {"notes": ["The slab has no gap. That may be because its faces have states of their own, but also because its d or f electrons have filled other orbitals than in the crystal, so all its values are doubtful.", "A calculation of the band edges in HSE06 failed.", "The remaining notes are on the crystal's structure and ground state.", "One compound that might be among its lowest competing phases, Co₁₉Ge₁₂ (structure by analogy, space group C2, with 31 atoms in its primitive cell), went uncalculated, so the energy above the hull may be too low.", "Calculated moments can open a gap as narrow as this crystal's in one that is really a metal, as r²SCAN's do in TaSe₂, though a real gap may also be wider."]}, "run_times": {"this_property": ["The learned potential PET-OMat, first guess at the structure, which DFT may not use (8 atoms): 8 s on 4 vCPUs (Intel Xeon).", "The learned potential PET-OMat, screening and relaxations of candidate slabs, 3 runs (at most 96 atoms): from 47 s (1 face) to 3.0 min (14 faces) on 16 vCPUs, summing to 4.9 min.", "r²SCAN relaxation in a fixed cell, 9 runs (spin-polarised, cell with vacuum): from 3.3 min (24 atoms, 24 k-points, 4 steps) to 25 min (40 atoms, 60 k-points, 4 steps) on 16 vCPUs (AMD EPYC), summing to 84 min.", "r²SCAN single point, 12 runs (spin-polarised): from 82 s (32 atoms, 12 k-points, cell with vacuum) to 64 min (32 atoms, 180 k-points, cell with vacuum) on 16 vCPUs, summing to 2.6 h.", "HSE06 single point with band energies (8 atoms, 72 k-points, bands at 4 k-points, spin-polarised): 1.7 min on 16 vCPUs (AMD EPYC).", "r²SCAN single point with band energies, 2 runs (8 atoms, bands at 1 k-point, spin-polarised): 35 s (72 k-points) and 68 s (250 k-points) on 4 vCPUs (AMD EPYC).", "HSE06 single point, with its SCF unconverged, 3 runs (spin-polarised, cell with vacuum): from 3.9 min (24 atoms, 28 k-points) to 9.4 min (32 atoms, 12 k-points) on 16 vCPUs, summing to 20 min.", "HSE06 single point (32 atoms, 12 k-points, spin-polarised, cell with vacuum): 2.7 h on 16 vCPUs (AMD EPYC).", "HSE06 single point, unfinished, 2 runs (24 atoms, spin-polarised, cell with vacuum): 5.0 h (21 k-points) and 6.7 h (28 k-points) on 16 vCPUs (AMD EPYC).", "Together these used 301 vCPU-hours.", "These runs were for 3 cuts of its faces together."]}}